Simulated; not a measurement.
{"formula": "YCl", "space_group": "R-3m", "property": "a calculation that gave no result", "of": {"calculation": "magnetocrystalline anisotropy", "settings": {"functional": "r2SCAN", "self-consistent": false}}, "method": {"name": "magnetocrystalline anisotropy, for the crystal as relaxed in r²SCAN+rVV10", "program": "dft"}, "notes": ["The remaining notes are on the crystal's structure and ground state.", "Without a U, r²SCAN+rVV10 can turn an insulating oxide or halide with moments into a metal.", "r²SCAN+rVV10 can give a metal moments that are too large, or that the real one lacks, and can choose the wrong order."], "caution": "The crystal's structure or ground state is in some doubt; see the notes after the results.", "structure": {"cell": {"a": 3.727, "c": 27.609}, "sites": [["Y", "6c", 0, 0, 0.2169], ["Cl", "6c", 0, 0, 0.3876]], "relaxed_in": "r²SCAN+rVV10", "starting_structure": "a calculated one from the Materials Project"}, "ground_state": {"method": "r²SCAN+rVV10", "program": "dft", "energy_above_hull_meV_per_atom": 42, "magnetic_order": "ferromagnetic", "kind_of_order_is_decided_in_this_method": false}, "notes_on_the_results": {"notes": ["The anisotropy is not settled, since the spins' response to spin–orbit coupling could not be solved.", "The remaining notes are on the crystal's structure and ground state.", "The magnetic order is undecided, since the lowest states are too close to rank with confidence."]}, "run_times": {"this_calculation": ["r²SCAN single point with force-theorem magnetic anisotropy, stopped by an error (4 atoms, 432 k-points, spin-polarised): 12 s on 16 vCPUs (AMD EPYC)."]}}